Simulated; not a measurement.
{"formula": "SrRuF6", "space_group": "C2", "property": "a calculation that gave no result", "of": {"calculation": "the dielectric response"}, "method": {"name": "the dielectric response, for the crystal as relaxed in r²SCAN", "program": "dft"}, "notes": ["Perturbation theory here doesn't take r²SCAN with spin. So this calculation moves atoms for the vibrations and the Born charges, and takes the electronic permittivity from HSE06, or failing that from PBEsol. It also repeats the whole in PBEsol, for comparison.", "The remaining notes are on the crystal's structure and ground state.", "r²SCAN can choose the wrong magnetic order, or give one to a crystal that really has none."], "caution": "The crystal's structure or ground state is in some doubt; see the notes after the results.", "structure": {"cell": {"a": 11.411, "b": 8.529, "c": 5.687, "beta": 115.77}, "sites": [["Sr", "2a", 0, 0, 0], ["Sr", "2b", 0, 0.3861, 0.5], ["Ru", "4c", 0.2483, 0.2873, 0.2867], ["F", "4c", 0.1223, 0.2454, 0.9233], ["F", "4c", 0.1316, 0.1698, 0.3954], ["F", "4c", 0.1368, 0.8258, 0.3529], ["F", "4c", 0.1416, 0.4585, 0.2753], ["F", "4c", 0.1458, 0.9115, 0.8261], ["F", "4c", 0.1536, 0.6078, 0.7143]], "relaxed_in": "r²SCAN", "starting_structure": "a calculated one from the Alexandria database"}, "ground_state": {"method": "r²SCAN", "program": "dft", "energy_above_hull_meV_per_atom": 0, "magnetic_order": "antiferromagnetic", "kind_of_order_is_decided_in_this_method": false}, "notes_on_the_results": {"notes": ["It was stopped before it finished.", "The remaining notes are on the crystal's structure and ground state.", "The crystal's relaxation began in space group P312 with 8 atoms in the primitive cell, and didn't keep that symmetry.", "The magnetic order is undecided, since the lowest states are too close to rank with confidence.", "The gap depends on the order: in r²SCAN and on the same k-points, another state, with a net moment of 2.0 μB per formula unit, has a gap that is 0.06 eV narrower.", "Without a U, the gap in r²SCAN of a compound with moments on an open d shell can be several times too narrow.", "The ground state leaves out spin–orbit coupling, which is strong on Ru, and can change or remove the moments, and with them the order and any gap."]}, "run_times": {"this_calculation": ["r²SCAN finite-difference Γ-point phonons with their ground state, unfinished (32 atoms, 96 k-points, spin-polarised): 6.4 h on 16 vCPUs (Intel Xeon)."]}}